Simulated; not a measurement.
{"formula": "Y2Cr2Co15", "space_group": "R-3m", "property": "electric field gradients and quadrupole couplings", "method": {"name": "r²SCAN", "program": "dft", "known_error": "In our tests on 74 crystals, none a known magnet or with a U, 83 quadrupole couplings lay typically 10% from the measured ones, but small ones can be far off, and in four salts with nearly degenerate d orbitals Fe's Mössbauer splittings were mostly 1.6 to 3 times too large."}, "notes": ["The gradients are for atoms at rest. Vzz is the tensor's principal value of largest size. A coupling is the size of eQVzz/h, for the isotope's tabulated quadrupole moment Q (Stone, IAEA, INDC(NDS)-0833, 2021). A site's number counts its element's sites in the structure's order.", "The gradients are those of the magnetic state, whose order, uneven filling of the orbitals or slight distortion can give a site a gradient or an asymmetry that the structure's symmetry forbids. Where it makes a site's atoms differ, the largest is given. An NQR line leaves out the hyperfine field of that order, which would split it.", "The remaining notes are on the crystal's structure and ground state.", "r²SCAN puts the magnetic metals Cr, Fe and Co too low in energy beside many of their compounds, so one that has been made can seem unstable, most of all where that element is among its competing phases.", "r²SCAN can give a metal moments that are too large, or that the real one lacks, and can choose the wrong order."], "caution": "Some of these results are doubtful; see the notes after them.", "structure": {"cell": {"a": 8.308, "c": 12.101}, "sites": [["Y", "6c", 0, 0, 0.341], ["Cr", "6c", 0, 0, 0.0788], ["Co", "9d", 0.5, 0, 0.5], ["Co", "18f", 0.3021, 0, 0], ["Co", "18h", 0.1657, 0.8343, 0.1743]], "relaxed_in": "r²SCAN", "starting_structure": "a calculated one from the Alexandria database"}, "values": {"sites": {"Y": {"Vzz_1e21_V_per_m2": 6.25, "asymmetry": 0.0}, "Cr": {"Vzz_1e21_V_per_m2": 5.55, "asymmetry": 0.0, "isotope": "53Cr", "quadrupole_coupling_size_MHz": 20.1, "highest_NQR_line_MHz": 10.1}, "Co1": {"Vzz_1e21_V_per_m2": 6.53, "asymmetry": 0.57, "Vzz_axis": "at 74° to its shortest bond (to Co)", "isotope": "59Co", "quadrupole_coupling_size_MHz": 66.4, "highest_NQR_line_MHz": 13.7}, "Co2": {"Vzz_1e21_V_per_m2": -1.49, "asymmetry": 0.45, "Vzz_axis": "at 33° to its shortest bond (to Co)", "isotope": "59Co", "quadrupole_coupling_size_MHz": 15.1, "highest_NQR_line_MHz": 3.17}, "Co3": {"Vzz_1e21_V_per_m2": -5.97, "asymmetry": 0.85, "Vzz_axis": "at right angles to c", "isotope": "59Co", "quadrupole_coupling_size_MHz": 60.6, "highest_NQR_line_MHz": 12.0}}}, "ground_state": {"method": "r²SCAN", "program": "dft", "energy_above_hull_meV_per_atom": 72, "magnetic_order": "ferrimagnetic"}, "notes_on_the_results": {"notes": ["By Löwdin's projections, Co1's d orbitals hold 7.76 electrons, and dxy + dx²−y² − (dxz + dyz)/2 − dz² is +0.06, with z along the axis of Vzz; Co2's d orbitals hold 7.75 electrons, and dxy + dx²−y² − (dxz + dyz)/2 − dz² is −0.07, with z along the axis of Vzz; Co3's d orbitals hold 7.75 electrons, and dxy + dx²−y² − (dxz + dyz)/2 − dz² is −0.05, with z along the axis of Vzz. These counts move charge from anions to cations, so they compare only between sites with like neighbours, and to about 0.03 electron. A positive imbalance makes Vzz more positive, but uneven p orbitals, which aren't counted, often outweigh it.", "At Y and Cr, a coarser mesh of k-points may change the gradient by up to a quarter, or by 0.04 × 10²¹ V/m² where it is small.", "Where the asymmetry is near 1, Vzz's sign and axis say little."]}, "run_times": {"this_property": ["r²SCAN single point with electric field gradients, 2 runs (19 atoms, spin-polarised): 2.3 min (400 k-points) and 4.2 min (864 k-points) on 16 vCPUs (Intel Xeon).", "r²SCAN single point (19 atoms, 400 k-points, spin-polarised): 90 s on 16 vCPUs (Intel Xeon).", "Together these used 2.1 vCPU-hours."]}}